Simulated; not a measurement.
{"formula": "Zr3C2S", "space_group": "P6_3/mmc", "property": "surface energy and work function", "of": {"face": "(1 0 -1 0)", "termination": "0.5 S (out of ZrS), with Zr (out of ZrC) at 0.98 Å, C (out of ZrC) at 1.97 Å, ZrS0.5 (out of ZrS) at 2.95 Å and ZrC at 3.94 Å beneath it as cut"}, "method": {"name": "r²SCAN on a slab", "program": "dft", "known_error": "In our r²SCAN tests, work functions were 0.2 eV too low on average and up to 0.7 (37 faces of 16 crystals), and five elements' mean surface energies within 21% of measurement; compounds' are untested."}, "notes": ["The surface stress is rough: in our test on one face of a metal, it went from 0.8 to 1.9 N/m with the mesh and the thickness.", "The cut isn't flat, but goes round some atoms.", "The cut breaks 33.4 Zr–Zr (3.21 to 3.41 Å), 13.4 Zr–C (2.27 to 2.41 Å) and 6.7 Zr–S (2.70 Å) bonds per nm², for the two new faces together.", "The slab is bare and stoichiometric. A learned potential (PET-OMat) chose its cut and starting positions, from which r²SCAN relaxed it, with its middle held. A reconstruction may have been missed, and no other thickness was tried."], "structure": {"cell": {"a": 3.41, "c": 17.556}, "sites": [["Zr", "2a", 0, 0, 0], ["Zr", "4f", "1/3", "2/3", 0.1444], ["C", "4f", "1/3", "2/3", 0.5795], ["S", "2b", 0, 0, 0.25]], "relaxed_in": "r²SCAN", "starting_structure": "a calculated one from the Open Quantum Materials Database", "slab": {"atoms": 48, "thickness_A": 11.8, "surface_cell": {"a": 3.41, "b": 17.56, "gamma": 90.0}}}, "values": {"surface_energy_J_per_m2": 2.0, "work_function_eV": 3.44, "tensile_surface_stress_averaged_over_directions_N_per_m": 2.3, "outer_atoms_move_out_from_slab_middle_A": {"S": 0.04}}, "ground_state": {"method": "r²SCAN", "program": "dft", "energy_above_hull_meV_per_atom": 0, "magnetic_order": "none"}, "run_times": {"this_property": ["The learned potential PET-OMat, first guess at the structure, which DFT may not use (12 atoms): 8 s on 4 vCPUs (Intel Xeon).", "The learned potential PET-OMat, screening and relaxations of candidate slabs, 4 runs: from 40 s (at most 112 atoms, 1 face) to 2.6 min (at most 112 atoms, 13 faces) on 16 vCPUs (AMD EPYC), summing to 6.3 min.", "r²SCAN relaxation in a fixed cell, 3 runs (cell with vacuum): from 32 s (24 atoms, 77 k-points, 7 steps) to 2.4 min (48 atoms, 33 k-points, 6 steps) on 16 vCPUs, summing to 4.1 min.", "r²SCAN single point, 6 runs: from 32 s (24 atoms, 640 k-points) to 2.6 min (48 atoms, 64 k-points, cell with vacuum) on 16 vCPUs, summing to 5.9 min.", "Together these used 4.4 vCPU-hours.", "These runs were for 3 cuts of its faces together."]}}